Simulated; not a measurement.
{"formula": "Na2HgMnI6", "space_group": "R3", "property": "orbital make-up of the electronic states", "method": {"name": "r²SCAN+U+rVV10 (U = 1.7 eV on Mn), with Löwdin's projections of the states", "program": "our DFT code", "known_error": "In our tests on eleven compounds of Cr to Ni, VASP's U, which acts on other orbitals than our DFT code's, gave the d states 1 to 9 points more of the valence edge, in one made the lowest empty state another band's, and moved the d states' centre up by up to 0.4 eV and the anion's p down by up to 0.6 in the five where those were compared, while another choice of orbitals often changes a share by 10 to 60% of itself."}, "notes": ["Our DFT code projects the states on free atoms' orbitals, made orthogonal by Löwdin's method, and our own script averages over energy, so counts and shares are approximate.", "A shell's centre is the mean energy of the middle 80% of its filled states, over all its element's atoms, and its marks are the means around their 10% and 90% points. Its count includes its share of the bonds, so a formally empty shell has one too.", "Energies are from the valence-band top, and states are counted down to −12 eV, or −17 for Hg 5d and I 5p. A shell may have gaps between its marks, so its centre is a mean and needn't be a level. Weight in a distant band can pull a mark far out, and the centre too.", "The U lowers the filled states of the shell that it acts on and raises the empty ones, so these figures depend on its size.", "The shares of the highest filled and the lowest empty state are means over any states that are degenerate with them. Those within 0.3 eV can differ, since a flatter band nearby can outweigh that state.", "These states are calculated without spin–orbit coupling, which would split Hg 5d and I 5p.", "The remaining notes are on the crystal's structure and ground state.", "In our tests on five chlorides and bromides, the gap in r²SCAN with a U was up to 1.5 eV too narrow.", "With spin–orbit coupling a gap in r²SCAN+U+rVV10 is usually too narrow, so it needn't be nearer the real one than the gap without.", "r²SCAN+U+rVV10 can choose the wrong magnetic order, or give one to a crystal that really has none."], "caution": "Some of these results are doubtful; see the notes after them.", "structure": {"cell": {"a": 7.498, "c": 22.037}, "sites": [["Na", "3a", 0, 0, 0], ["Na", "3a", 0, 0, 0.4952], ["Hg", "3a", 0, 0, 0.1662], ["Mn", "3a", 0, 0, 0.8282], ["I", "9b", 0.0073, 0.6849, 0.9076], ["I", "9b", 0.0104, 0.354, 0.4182]], "relaxed_in": "r²SCAN+U+rVV10 (U = 1.7 eV on Mn)", "starting_structure": "a calculated one from the Alexandria database"}, "values": {"filled_shells": {"Hg 5d": {"electrons_per_atom": 10.0, "centre_eV": -5.96, "lower_mark_eV": -6.1, "upper_mark_eV": -5.6}, "Mn 3d": {"electrons_per_atom": 5.3, "centre_eV": -3.66, "lower_mark_eV": -4.0, "upper_mark_eV": -1.8}, "I 5p": {"electrons_per_atom": 5.6, "centre_eV": -1.41, "lower_mark_eV": -3.1, "upper_mark_eV": -0.3}}, "shares_within_0.3_eV_of_the_valence_band_top_percent": {"I 5p": 92, "Mn 3d": 4, "Hg 5d": 3, "the rest": 1}, "shares_within_0.3_eV_of_the_conduction_band_bottom_percent": {"I 5p": 44, "Mn 3d": 3, "the rest": 53}, "shares_of_the_highest_filled_state_percent": {"I 5p": 92, "Mn 3d": 6, "Hg 5d": 2, "the rest": 1}, "shares_of_the_lowest_empty_state_percent": {"I 5p": 43, "Mn 3d": 3, "the rest": 54}}, "ground_state": {"method": "r²SCAN+U+rVV10", "program": "our DFT code", "energy_above_hull_meV_per_atom": 46, "magnetic_order": "antiferromagnetic"}, "notes_on_the_results": {"notes": ["The rest of the states lies in shells that aren't named, such as most elements' outer s, or in no orbital, as between the atoms. At the conduction-band bottom it is so large that the named shells are a poor description. Most metals' empty p shells aren't projected on, so their neighbours' counts and shares take in part of that weight.", "The remaining notes are on the crystal's structure and ground state.", "The spins lie 7.5 Å or more apart and hardly couple, so they would be paramagnetic at all but the lowest temperatures.", "The ground state's band edges weren't searched for again with spin–orbit coupling, so its gap with that may be too wide."]}, "run_times": {"this_property": ["Our DFT code, r²SCAN+U+rVV10 single point with density of states (20 atoms, 36 k-points, 280-point k-mesh for the density of states, spin-polarised): 5.7 min on 16 vCPUs (Intel Xeon)."]}}